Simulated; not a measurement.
{"formula": "Zn2Sn2As3P", "space_group": "C2", "property": "point defect", "of": {"defect": "Al on Sn's site"}, "method": {"name": "r²SCAN+rVV10 supercell at one k-point, searched from several starting structures in PBEsol, corrected for its size, and set against HSE06's band edges", "program": "VASP 6.6.1, with our DFT code for the band edges and the permittivity, and pydefect 0.10.1 for the correction", "known_error": "Twenty-four acceptors' levels were 0.26 eV from measured ones on average, and mostly too deep; formation energies were 0.5 eV off for Schottky and Frenkel pairs, nearly all in halides, and a like calculation of neutral oxygen vacancies was 0.8 eV off."}, "notes": ["Charges from +1 to −1 were calculated, in a supercell of 48 atoms whose images lie 10.8 Å apart. There, at one mean-value k-point, away from Γ, VASP relaxed eight defect structures with PBEsol, and then, with r²SCAN+rVV10, the best at each charge that the defect held. A relaxation stops, often at its first step in the second functional, once it is predicted to gain under 4 meV more in the first or 8 meV in the second, and that gain is counted. One that runs out of steps may have up to 50 meV left. The size correction (after Kumagai and Oba) uses a static permittivity of 14.5 to 15.1 by axis.", "Only the nearest neighbours are listed, so longer bonds may be left out."], "caution": "Some of these results are doubtful; see the notes after them.", "structure": {"cell": {"a": 12.968, "b": 5.792, "c": 5.775, "beta": 116.44}, "sites": [["Zn", "4c", 0.1206, 0, 0.8604], ["Sn", "4c", 0.1244, 0.4877, 0.3776], ["As", "2a", 0, 0.7662, 0], ["As", "4c", 0.2499, 0.7416, 0.7769], ["P", "2b", 0, 0.2252, 0.5]], "relaxed_in": "r²SCAN+rVV10", "starting_structure": "a calculated one from the Open Quantum Materials Database"}, "values": {"host_band_gap_eV": 0.97, "stable_charges": [0, -1], "transition_levels": [{"charges": "0/-1", "above_valence_band_eV": 0.02, "below_conduction_band_eV": 0.95, "kind": "shallow acceptor"}], "formation_energy_with_fermi_level_at_valence_band_top_eV": {"0": 0.69, "-1": 0.71}, "formation_energy_with_fermi_level_in_mid_gap_eV": 0.22, "growth_for_these_energies": {"favours_the_defect": "most", "chemical_potentials_from_elements_at_0_K_eV": {"Al": -1.07, "Sn": -0.13}, "in_equilibrium_with": ["solid ZnSnAs₂ from the Materials Project", "solid AlP from the Materials Project", "solid ZnP₂ from the Materials Project", "solid Zn₃P₂ from the Materials Project"]}}, "ground_state": {"method": "r²SCAN+rVV10", "program": "our DFT code", "energy_above_hull_meV_per_atom": 2, "magnetic_order": "none"}, "notes_on_the_results": {"notes": ["Aligned by the mean electrostatic potential, HSE06's valence-band top lies 0.19 eV below r²SCAN+rVV10's, and its conduction-band bottom 0.21 eV above r²SCAN+rVV10's, whose gap is 0.57 eV with the supercell's settings. These values leave out spin–orbit coupling, which narrows the ground state's gap by 0.07 eV. Unless it is said below, a deep level stays put while those edges move, so its depth changes by that edge's shift.", "The level (0/−1) is shallow: no deeper state of its hole was found by a search that began in PBEsol, and a hydrogen-like model with a calculated band mass of 0.26 free-electron masses binds it by roughly 0.017 eV.", "At a charge of −1, it has 1 P at 2.38 Å and 3 As at 2.46 Å, where Sn had 1 P at 2.54 Å and 3 As at 2.61 Å.", "These energies put the crystal 2 meV per atom above its competing phases of other formulas, which is within the functional's error, so it is taken as level with them, which narrows the chemical potentials' range or fixes them.", "With the Fermi level at the valence-band top, the formation energy is 1.76 eV at a charge of +1. By these runs that charge is never stable, and in a larger cell the defect may not keep it.", "With the Fermi level less than 0.26 eV below the conduction-band bottom its energy is below zero, so it would form until it had pushed the Fermi level back.", "The remaining notes are on the crystal's structure and ground state.", "At its size, the gap in r²SCAN+rVV10 is typically 20 to 40% too narrow, by our tests, and can be under half the real one."]}, "run_times": {"this_property": ["Our DFT code, r²SCAN single point, 2 runs (8 atoms): 11 s (48 k-points) and 22 s (200 k-points) on 4 vCPUs (AMD EPYC).", "Our DFT code, r²SCAN single point with band energies (8 atoms, 135 k-points, bands at 172 k-points): 15 s on 16 vCPUs (AMD EPYC).", "Our DFT code, r²SCAN single point with band energies, 2 runs (8 atoms): 12 s (5×5×5 k-mesh, bands at 4 k-points) and 19 s (135 k-points, bands at 5 k-points) on 4 vCPUs (AMD EPYC).", "Our DFT code, HSE06 single point with band energies (8 atoms, 75 k-points, bands at 3 k-points): 1.9 min on 16 vCPUs (AMD EPYC).", "Our DFT code, r²SCAN DFPT Γ-point phonons, permittivity and Born charges with their ground state (8 atoms, 200 k-points, further k-points of its own for the field's response): 3.7 min on 16 vCPUs (AMD EPYC).", "pydefect, finite-size charge corrections, 7 runs: 2 to 3 s each on 4 vCPUs, summing to 17 s.", "Its runs, timed or not, include those on the perfect crystal, and any on an element, but not those behind its hull of competing phases."]}}